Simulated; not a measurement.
{"formula": "ScHf4Al", "space_group": "C2/m", "property": "electric field gradients and quadrupole couplings", "method": {"name": "r²SCAN", "program": "dft", "known_error": "In our tests on 74 crystals, 83 quadrupole couplings of various elements lay typically 10% from the measured ones, and within 25% four times in five, though small ones can be far off."}, "notes": ["The gradients are for atoms at rest. Vzz is the tensor's principal value of largest size. A coupling is the size of eQVzz/h, for the isotope's tabulated quadrupole moment Q (Stone, IAEA, INDC(NDS)-0833, 2021). A site's number counts its element's sites in the structure's order.", "Spin–orbit coupling is left out, which can move the gradients at and beside Hf. In our tests it moved some heavy elements' by next to nothing, and Bi's in Bi₂Se₃ by over half."], "caution": "Some of these results are doubtful; see the notes after them.", "structure": {"cell": {"a": 5.35, "b": 9.416, "c": 5.341, "beta": 108.68}, "sites": [["Sc", "2a", 0, 0, 0], ["Hf", "4g", 0, 0.3397, 0], ["Hf", "4h", 0, 0.1705, 0.5], ["Al", "2d", 0, 0.5, 0.5]], "relaxed_in": "r²SCAN", "starting_structure": "a calculated one from the Alexandria database"}, "values": {"sites": {"Sc": {"Vzz_1e21_V_per_m2": -2.26, "asymmetry": 0.72, "isotope": "45Sc", "quadrupole_coupling_size_MHz": 12.0, "highest_NQR_line_MHz": 2.43}, "Hf1": {"Vzz_1e21_V_per_m2": 8.19, "asymmetry": 0.55, "isotope": "177Hf", "quadrupole_coupling_size_MHz": 668, "highest_NQR_line_MHz": 139}, "Hf2": {"Vzz_1e21_V_per_m2": 5.17, "asymmetry": 0.07, "isotope": "177Hf", "quadrupole_coupling_size_MHz": 421, "highest_NQR_line_MHz": 90.2}, "Al": {"Vzz_1e21_V_per_m2": 0.49, "asymmetry": 0.15, "Vzz_axis": "at 87° to its shortest bond (to Hf)", "isotope": "27Al", "quadrupole_coupling_size_MHz": 1.75, "highest_NQR_line_MHz": 0.522}}}, "ground_state": {"method": "r²SCAN", "program": "dft", "energy_above_hull_meV_per_atom": 98, "magnetic_order": "none"}, "notes_on_the_results": {"notes": ["By Löwdin's projections, Al's p orbital along the axis of Vzz holds 0.86 electrons, and the two across it 0.88 each on average. These counts move charge from anions to cations, so they compare only between sites with like neighbours, and to about 0.03 electron. In our tests an imbalance of under 0.2 electron followed the gradient poorly.", "At Sc, Hf1 and Hf2, a coarser mesh of k-points may change the gradient by up to a quarter, or by 0.04 × 10²¹ V/m² where it is small."]}, "run_times": {"this_property": ["r²SCAN single point with electric field gradients, 2 runs (6 atoms): 26 s (1,470 k-points) and 53 s (15×15×15 k-mesh) on 16 vCPUs (Intel Xeon).", "r²SCAN single point (6 atoms, 9×9×9 k-mesh): 65 s on 4 vCPUs (Intel Xeon).", "Together these used 25 vCPU-minutes."]}}